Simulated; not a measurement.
{"series": "Loss of L from AuClL as a neutral molecule, in the gas", "what_changes": "the ligand L", "about": "These values are gathered from the members' own records, and the series may have further members that aren't given here. A pair of members is compared in the methods that have both. The methods disagree on it if two put it in opposite orders, each by more than any stated margin, and it's otherwise too close to tell if one is within that margin. Signs are counted likewise. A percentage is null where the mean size is within the margin. Agreement between methods doesn't show that they're right.", "quantities": [{"quantity": "the reaction's enthalpy at 298 K, in kJ/mol", "methods_and_checks": ["Single points, in Gaussian bases, on PBE0-D3(BJ) structures, with shared vibrational and spin–orbit terms. CCSD(T) is in a triple-zeta basis, with MP2's correction to quadruple zeta. A member may never have been made. The check that follows covers only the members that are marked as within it. On 25 measured binding enthalpies of neutral ligands (mostly CO on transition metals, and amines and ethers on group 13), ωB97M-V is off by a mean of 13 kJ/mol (12%), and misses the marks that were set beforehand."], "members": [{"member": "AuCl(C2H4) (L = C2H4, ethylene)", "note": "It's within the check.", "ωB97M-V": 187.1, "PBE0-D3(BJ)": 204.2, "r²SCAN-D4": 219.9, "ωB97M(2)": 202.6, "CCSD(T)": 196.4}, {"member": "AuCl(vtms) (L = vtms, vinyltrimethylsilane)", "note": "It's within the check.", "ωB97M-V": 201.4, "PBE0-D3(BJ)": 217.5, "r²SCAN-D4": 232.5, "ωB97M(2)": 218.8, "CCSD(T)": 212.0}, {"member": "AuCl(C2Me2) (L = C2Me2, 2-butyne)", "note": "It's within the check.", "ωB97M-V": 188.5, "PBE0-D3(BJ)": 204.9, "r²SCAN-D4": 220.5, "ωB97M(2)": 203.0, "CCSD(T)": 197.9}, {"member": "AuCl(CO) (L = CO, carbonyl)", "note": "It's within the check.", "ωB97M-V": 200.0, "PBE0-D3(BJ)": 231.6, "r²SCAN-D4": 257.6, "ωB97M(2)": 217.9, "CCSD(T)": 212.6}, {"member": "AuCl(N2) (L = N2, dinitrogen)", "note": "It's within the check.", "ωB97M-V": 95.8, "PBE0-D3(BJ)": 117.6, "r²SCAN-D4": 137.6, "ωB97M(2)": 110.5, "CCSD(T)": 106.3}, {"member": "AuCl(CNMe) (L = CNMe, methyl isocyanide)", "note": "It's within the check.", "ωB97M-V": 246.8, "PBE0-D3(BJ)": 274.0, "r²SCAN-D4": 293.2, "ωB97M(2)": 266.7, "CCSD(T)": 262.4}, {"member": "AuCl(PF3) (L = PF3, trifluorophosphine)", "note": "It's within the check.", "ωB97M-V": 208.7, "PBE0-D3(BJ)": 229.4, "r²SCAN-D4": 252.7, "ωB97M(2)": 225.2, "CCSD(T)": 225.3}, {"member": "AuCl(PH3) (L = PH3, phosphine)", "note": "It's within the check.", "ωB97M-V": 219.6, "PBE0-D3(BJ)": 237.0, "r²SCAN-D4": 251.6, "ωB97M(2)": 234.9, "CCSD(T)": 231.5}, {"member": "AuCl(PMe3) (L = PMe3, trimethylphosphine)", "note": "It's within the check.", "ωB97M-V": 281.0, "PBE0-D3(BJ)": 300.0, "r²SCAN-D4": 315.7, "ωB97M(2)": 298.4, "CCSD(T)": 294.6}, {"member": "AuCl(PEt3) (L = PEt3, triethylphosphine)", "note": "It's within the check.", "ωB97M-V": 291.6, "PBE0-D3(BJ)": 311.4, "r²SCAN-D4": 325.2, "ωB97M(2)": 309.8, "CCSD(T)": 305.2}, {"member": "AuCl(NH3) (L = NH3, ammine)", "note": "It's within the check.", "ωB97M-V": 182.2, "PBE0-D3(BJ)": 190.8, "r²SCAN-D4": 199.4, "ωB97M(2)": 195.1, "CCSD(T)": 191.8}, {"member": "AuCl(NMe3) (L = NMe3, trimethylamine)", "note": "It's within the check.", "ωB97M-V": 194.8, "PBE0-D3(BJ)": 198.8, "r²SCAN-D4": 213.9, "ωB97M(2)": 214.7, "CCSD(T)": 214.1}, {"member": "AuCl(NCMe) (L = NCMe, acetonitrile)", "note": "It's within the check. ", "ωB97M-V": 166.6, "PBE0-D3(BJ)": 183.6, "r²SCAN-D4": 197.3, "ωB97M(2)": 181.7, "CCSD(T)": 176.9}, {"member": "AuCl(OH2) (L = OH2, aqua)", "note": "It's within the check.", "ωB97M-V": 107.4, "PBE0-D3(BJ)": 110.0, "r²SCAN-D4": 121.8, "ωB97M(2)": 116.0, "CCSD(T)": 111.5}, {"member": "AuCl(thf) (L = thf, tetrahydrofuran)", "note": "It's within the check.", "ωB97M-V": 131.3, "PBE0-D3(BJ)": 132.1, "r²SCAN-D4": 145.6, "ωB97M(2)": 145.0, "CCSD(T)": 142.0}, {"member": "AuCl(SMe2) (L = SMe2, dimethyl sulfide)", "note": "It's within the check.", "ωB97M-V": 201.7, "PBE0-D3(BJ)": 216.5, "r²SCAN-D4": 230.5, "ωB97M(2)": 217.2, "CCSD(T)": 213.0}], "agreement": {"margin": 4.0, "all methods": {"on_each_member's_sign": {"agree": 16, "disagree": 0}, "on_each_pair's_order": {"agree": 106, "disagree": 5, "too_close_to_tell": 9}}, "PBE0-D3(BJ) against ωB97M-V": {"on_each_member's_sign": {"agree": 16, "disagree": 0}, "on_each_pair's_order": {"agree": 112, "disagree": 3, "too_close_to_tell": 5}, "mean_difference": 15.9, "mean_absolute_difference_as_percent_of_the_mean_size": 8.2, "mean_absolute_difference_in_changes_between_members_as_percent_of_their_mean_size": 15.7}, "r²SCAN-D4 against ωB97M-V": {"on_each_member's_sign": {"agree": 16, "disagree": 0}, "on_each_pair's_order": {"agree": 109, "disagree": 5, "too_close_to_tell": 6}, "mean_difference": 31.9, "mean_absolute_difference_as_percent_of_the_mean_size": 16.4, "mean_absolute_difference_in_changes_between_members_as_percent_of_their_mean_size": 22.4}, "ωB97M(2) against ωB97M-V": {"on_each_member's_sign": {"agree": 16, "disagree": 0}, "on_each_pair's_order": {"agree": 114, "disagree": 0, "too_close_to_tell": 6}, "mean_difference": 15.8, "mean_absolute_difference_as_percent_of_the_mean_size": 8.1, "mean_absolute_difference_in_changes_between_members_as_percent_of_their_mean_size": 5.2}, "CCSD(T) against ωB97M-V": {"on_each_member's_sign": {"agree": 16, "disagree": 0}, "on_each_pair's_order": {"agree": 113, "disagree": 0, "too_close_to_tell": 7}, "mean_difference": 11.8, "mean_absolute_difference_as_percent_of_the_mean_size": 6.1, "mean_absolute_difference_in_changes_between_members_as_percent_of_their_mean_size": 6.4}}}, {"quantity": "the length of the bond that breaks, in Å", "methods_and_checks": ["Relaxed in PBE0-D3(BJ), in the DFT code. On 33 measured gas-phase bond lengths, PBE0-D3(BJ) is off by a mean of 0.009 Å (0.5%), and passes the marks that were set beforehand."], "members": [{"member": "AuCl(CO) (L = CO, carbonyl)", "PBE0-D3(BJ)": 1.876}, {"member": "AuCl(N2) (L = N2, dinitrogen)", "PBE0-D3(BJ)": 1.949}, {"member": "AuCl(CNMe) (L = CNMe, methyl isocyanide)", "PBE0-D3(BJ)": 1.902}, {"member": "AuCl(PF3) (L = PF3, trifluorophosphine)", "PBE0-D3(BJ)": 2.162}, {"member": "AuCl(PH3) (L = PH3, phosphine)", "PBE0-D3(BJ)": 2.207}, {"member": "AuCl(PMe3) (L = PMe3, trimethylphosphine)", "PBE0-D3(BJ)": 2.222}, {"member": "AuCl(PEt3) (L = PEt3, triethylphosphine)", "PBE0-D3(BJ)": 2.227}, {"member": "AuCl(NH3) (L = NH3, ammine)", "PBE0-D3(BJ)": 2.073}, {"member": "AuCl(NMe3) (L = NMe3, trimethylamine)", "PBE0-D3(BJ)": 2.095}, {"member": "AuCl(NCMe) (L = NCMe, acetonitrile)", "PBE0-D3(BJ)": 1.959}, {"member": "AuCl(OH2) (L = OH2, aqua)", "PBE0-D3(BJ)": 2.131}, {"member": "AuCl(thf) (L = thf, tetrahydrofuran)", "PBE0-D3(BJ)": 2.099}, {"member": "AuCl(SMe2) (L = SMe2, dimethyl sulfide)", "PBE0-D3(BJ)": 2.254}]}]}